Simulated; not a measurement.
{"step": "SiH2Cl2* → SiHCl2* + H*", "covered_by": "F*, 24 in the cell, or 15.7 a nm²", "face": "TaSi₂(10-12)", "about": "Part of a network of reactions for the thermal atomic layer deposition of TaSi2 on itself. The slab was cut from the crystal at rev-vdW-DF2's lattice (a = 4.800, c = 6.586 Å), and is 7.6 Å thick, with its lowest 52% of atoms held and Si outermost. In rev-vdW-DF2 it had the lowest surface energy of 24 endings of 6 low-index faces that aren't polar, each in its smallest cell, at chemical potentials midway between those of the film's equilibria with its two neighbouring solids. In rev-vdW-DF2's tests of this slab with Cl, CO and an adatom, a finer k-mesh than the energies' moved an energy of adsorption by up to 0.009 eV (0.6%), a wider cell (where the site was the same) by 0.01 eV (0.7%), and more held layers by 0.06 eV (3.8%), where the percentages are of those energies' mean size.", "method": "Plane-wave PAW DFT in our DFT code. rev-vdW-DF2 made the structures and vibrations, from starts that learned potentials proposed, and r²SCAN+rVV10, optB88-vdW and RPBE are single points on those structures. optB88-vdW is close kin to rev-vdW-DF2, so their agreement shows little. RPBE has no dispersion, so it binds large fragments too weakly, to the slab and to each other. A star marks what is adsorbed. Energies are electronic, with no zero-point energy unless they say so. PET-MAD ran with D3 dispersion. The slab is Ta27Si60, with its lowest 45 atoms held, in a cell of 1.53 nm² by 25 Å, with a dipole correction. Its k-mesh is 2×2 shifted for structures and 3×3 shifted for energies, which are extrapolated from a Gaussian smearing of 0.2 eV. Each energy had a search for lower electronic states. rev-vdW-DF2's also tested for a magnet, and the other methods have spin only where it found one. In a bond or a structure the slab's atoms are marked (s) and the layer's (l), and z is from the slab's highest atom under the layer alone. Atoms count as bonded within 1.22 times the sum of their covalent radii plus 0.1 Å, and hollows of different stacking aren't told apart. Wavenumbers are with the slab held still, so by the reduced mass the stretch of a bond to one of its atoms is too low, by up to about half where that atom is much the lighter. The layer is held still too, so the stretch of a heavy atom's bond to one of its light atoms can be several times too low. The layer's copies are spectators, and whatever the equation names is added to them. Every structure has that same count, which stay whole on the slab but are arranged anew, and its energy is taken against the layer alone, as its own search arranged it, which needn't be the lowest way. What is added can squeeze the spectators into the rest of a small cell, which can cost more than on a wide face at this coverage. Only a metal atom that is added, bare or in a complex, may bond to spectators, and not if one of its ligands is their like. Any other bond to one counts as another species, and so as another step. Whether such a layer would form, or last at a process's temperature, isn't tested here. Each reactant and product is at its lowest found, in a cell of its own with the whole layer. But SiH2Cl2* was sought by landing the free molecule, so a lower form may lie behind a barrier. A path may pass through such a form, and the values still count from the given one.", "the_layer_alone_in_rev-vdW-DF2": {"copies_by_their_bonds": {"F to 1 Si": 12, "F to 1 Si and 1 Ta": 11, "F to 2 Si": 1}, "it_rebuilds_the_face": "It moves atoms of the slab by up to about 1.8 Å."}, "search": "The learned potential PET-MAD began 18 scans and 40 guesses with the bonds half made, tried tops in 112 further arrangements of the spectators, and refined the lowest. DFT tried 2 of its lowest paths, and a lower one may exist. Moves between sites, of the spectators too, are taken to be faster than the step.", "known_errors": ["Against 15 barriers of small molecules on Ru, Rh, Ir and NiAl, derived from measurements (three are those of functionals that match molecular beams, one of them RPBE), the mean absolute error was 0.41 eV (46% of the mean size) in rev-vdW-DF2, 0.50 (55%) in r²SCAN+rVV10, 0.35 (39%) in optB88-vdW and 0.16 (18%) in RPBE. On average rev-vdW-DF2 put the 7 from the gas 0.56 eV (77%) too low, the 5 splittings on the surface 0.29 eV (31%) too low and the 3 recombinations 0.28 eV (22%) too high. In rev-vdW-DF2, 29 differences between them of over 0.2 eV (0.87 on average) were 58% off, and 86% had the right sign. So rev-vdW-DF2 missed our pass mark (0.2 eV and 25%, with differences under 50% off and 85% right in sign). RPBE met it. Trends between faces are barely tested. No measured case had a halogen, a precursor or a large ligand, or was on Mo or a silicide.", "That check is of clean faces. Among spectators only two values were checked, water's binding among O on Ru and CO's barrier to burning among O on Rh (with 0.44 of a layer, against the measured 0.5), and the mean absolute error was 0.18 eV (20% of the mean size) in rev-vdW-DF2, 0.33 (37%) in r²SCAN+rVV10, 0.18 (21%) in optB88-vdW and 0.27 (30%) in RPBE. These are too few for a pass.", "A lower arrangement may exist. A fragment that is no step's reactant has seldom had such a start.", "Of 161 random states and tops on covered faces, a search twice as long from another seed found one lower by over 0.1 eV for 29 (18%), by 1.12 eV at most, and only a higher one for 25. It found one for 1 of the 2 that had none.", "In 14 random cases with no spin in the narrower cells, VASP's r²SCAN+rVV10 gave the saddles' heights over their two ends within 0.008 eV of this program's on average (1.0% of their mean size), and 0.04 eV at worst."], "outcome": "The top is a saddle that was converged on DFT's forces, with a negative curvature along its mode. DFT relaxations from its two sides gave the structures before and after it. Those could stop at 0.05 eV/Å, so either may be a shelf and no true minimum.", "top_above_the_reactants_eV": {"covered": {"rev-vdW-DF2": 1.75, "r²SCAN+rVV10": 1.8, "optB88-vdW": 1.78, "RPBE": 2.41, "range": "0.66 eV, 34% of their mean size (0.05 eV without RPBE)"}, "clean": {"rev-vdW-DF2": 0.04, "r²SCAN+rVV10": 0.06, "optB88-vdW": 0.05, "RPBE": 0.06}}, "top_above_the_free_molecule_eV": {"covered": {"rev-vdW-DF2": 1.41, "r²SCAN+rVV10": 1.42, "optB88-vdW": 1.3, "RPBE": 2.58, "range": "1.28 eV, 76% of their mean size (0.12 eV without RPBE)", "signs": "agree"}, "clean": {"rev-vdW-DF2": -0.84, "r²SCAN+rVV10": -0.85, "optB88-vdW": -0.68, "RPBE": 0.08}}, "top_above_the_products_eV": {"covered": {"r²SCAN+rVV10": 1.73, "optB88-vdW": 1.81, "RPBE": 1.73}, "clean": {"rev-vdW-DF2": 0.39, "r²SCAN+rVV10": 0.52, "optB88-vdW": 0.48, "RPBE": 0.39}}, "reaction_energy_eV": {"covered": {"r²SCAN+rVV10": 0.07, "optB88-vdW": -0.03, "RPBE": 0.68, "signs": "too near zero to tell"}, "clean": {"rev-vdW-DF2": -0.35, "r²SCAN+rVV10": -0.46, "optB88-vdW": -0.43, "RPBE": -0.33}}, "rise_of_the_top_from_the_clean_face_eV": {"rev-vdW-DF2": 2.24, "r²SCAN+rVV10": 2.27, "optB88-vdW": 1.97, "RPBE": 2.5, "range": "0.53 eV, 24% of their mean size (0.30 eV without RPBE)", "signs": "agree"}, "rates": {"about": "By transition-state theory, at kT/h over the highest in free energy of the top and the two sides, with no tunnelling, diffusion or count of equivalent paths. Where two fragments meet, a constant is per site, and is to be multiplied by both coverages. The adsorbate's atoms vibrate harmonically on a rigid slab, with imaginary modes and those under 50 cm⁻¹ raised to that, which understates the entropy of what is loosely bound. They leave out the layer's own vibrations and the entropy of its arrangements.", "°C": [200, 300, 400], "forward": {"rev-vdW-DF2_zero_point_change_to_the_top_eV": -0.05, "rev-vdW-DF2_prefactor_over_the_top_at_300_°C_per_s": "5.6e+11", "log10_rate_constant_per_s": {"rev-vdW-DF2": [-6.3, -3.1, -0.9], "r²SCAN+rVV10": [-6.9, -3.6, -1.3], "optB88-vdW": [-6.7, -3.4, -1.2], "RPBE": [-13.4, -9.0, -5.9], "range": [7.1, 5.9, 5.0], "range_without_RPBE": [0.6, 0.5, 0.4]}}, "backward": {"rev-vdW-DF2_zero_point_change_to_the_top_eV": -0.06, "rev-vdW-DF2_prefactor_over_the_top_at_300_°C_per_s": "1.4e+13", "log10_rate_constant_per_s": {"rev-vdW-DF2": [-3.8, -0.8, 1.4], "r²SCAN+rVV10": [-4.7, -1.5, 0.7], "optB88-vdW": [-5.6, -2.3, 0.1], "RPBE": [-4.8, -1.6, 0.7], "range": [1.8, 1.5, 1.3], "range_without_RPBE": [1.8, 1.5, 1.3]}}, "from_the_gas": {"about": "Of an ideal gas that is trapped at every collision, and then either leaves or takes this step, on 15 sites a nm². It assumes a free way to where the path begins, which may be a ready hole in the layer, so the real chance may be orders of magnitude lower.", "collisions_per_site_and_s_at_10_Pa": [8000.0, 7300.0, 6700.0], "log10_chance_per_collision_if_the_way_in_is_free": {"rev-vdW-DF2": [-19.1, -16.3, -14.3], "r²SCAN+rVV10": [-19.2, -16.4, -14.4], "optB88-vdW": [-17.9, -15.4, -13.5], "RPBE": [-31.6, -26.6, -23.1], "range": [13.7, 11.2, 9.6], "range_without_RPBE": [1.3, 1.0, 0.9]}}}, "in_rev-vdW-DF2": {"apart": {"SiH2Cl2*": "it lies clear of the slab", "SiHCl2*": "Si to 1 Si", "H*": "H to 1 Si and 1 Ta"}, "along_the_path": {"before": {"eV_against_the_top_on_the_structures_mesh": -1.72, "parting_Si2–H3_Å": 1.49, "bonded": "it lies clear of the slab"}, "top": {"eV_against_the_top_on_the_structures_mesh": 0.0, "parting_Si2–H3_Å": 2.11, "bonded": "Si to 1 Si; H to 1 Si"}, "after": {"eV_against_the_top_on_the_structures_mesh": -0.86, "parting_Si2–H3_Å": 3.21, "bonded": "Si to 1 Si; H to 2 Si and 1 Ta"}}, "at_the_top": {"bonds_to_the_slab_Å": {"Si2–Si(s)": [2.73], "H3–Si(s)": [1.54]}, "own_bonds_Å": {"Cl1–Si2": 2.04, "Si2–H4": 1.48, "Si2–Cl5": 2.05}, "bader_charge_e": -0.29, "bader_charges_e": {"Cl1": -0.68, "Si2": 2.25, "H3": -0.61, "H4": -0.57, "Cl5": -0.68}, "work_function_eV": {"the_layer_alone": 6.0, "with_it": 5.7}, "wavenumbers_cm-1": "660i 53 64 82 89 120 195 236 493 564 662 711 768 1870 2227", "to_the_nearest_spectators_Å": ["Si2–F(l) 2.93", "Si2–F(l) 3.00", "Cl5–F(l) 3.01"], "structure_Å": "Cl1 0.00 0.00 2.10; Si2 -1.38 1.32 1.39; H3 -2.50 1.73 -0.36; H4 -2.62 1.20 2.18; Cl5 -0.58 3.20 1.49; Si(s) -1.76 0.71 -1.25; F(l) -3.48 3.33 1.01; F(l) -3.72 -0.31 0.47; F(l) 2.22 2.20 0.98"}}, "notes": ["SiH2Cl2* is bound differently on the clean face (Si to 1 Si and 2 Ta; H to 1 Ta (×2)), so the two faces' values are of unlike states.", "The two faces' tops are bound in unlike ways, so their difference includes a change of path.", "In RPBE the reactant lies above the free molecule at this structure, so barriers and rates from that state mean little there."], "doubts": ["Some of these results are doubtful; see the notes after them."], "notes_on_the_results": {"doubts": ["SiH2Cl2*, with the layer, moves an atom of the slab by about 1.88 Å, so it doesn't simply lie on the face as that was cut.", "On PET-MAD 26 of 112 starts of SiH2Cl2* broke up, so it may split where it reaches the slab, as most of those starts put it in a ready hole in the layer. Its state is only the lowest that stayed whole.", "In rev-vdW-DF2 2 of 4 starts of SiH2Cl2* on the clean face didn't stay as they were. The lowest of those became SiHCl2* + H*, 0.06 eV above the given state, which may be short-lived.", "SiHCl2*, with the layer, moves an atom of the slab by about 1.87 Å, so it doesn't simply lie on the face as that was cut.", "In rev-vdW-DF2 1 of 5 starts of SiHCl2* on the clean face didn't stay as they were. The lowest of those became SiCl* + Cl* + H*, 0.55 eV below the given state, which may be short-lived.", "H*, with the layer, moves an atom of the slab by about 1.8 Å, so it doesn't simply lie on the face as that was cut.", "The top, with the layer, moves an atom of the slab by about 1.89 Å, so it doesn't simply lie on the face as that was cut.", "The top is taken against the reactant's rearranged layer too."]}, "run_times": ["a search for a fragment's layers with the learned potential PET-MAD (123 atoms): 4,101 s on 16 vCPUs (AMD EPYC).", "anneals by molecular dynamics, and relaxations with a learned potential, and not DFT (111 atoms): 147 s on one shared H100.", "relaxations with a learned potential, and not DFT (111 atoms): 2 s on one shared H100.", "rev-vdW-DF2 relaxation of a slab in our DFT code, 5 runs (111 atoms): 88 to 341 s each on 16 vCPUs (AMD EPYC, Intel Xeon).", "rev-vdW-DF2 single point on a slab in our DFT code, with a search for lower electronic states, 6 runs (111 to 116 atoms): 29 to 713 s each on 16 vCPUs (AMD EPYC, Intel Xeon).", "a search for a fragment's poses with the learned potential PET-MAD (92 atoms): 640 s on 16 vCPUs (AMD EPYC).", "a search for a step's saddles with the learned potential PET-MAD, 2 runs (92 to 116 atoms): 696 to 2,379 s each on 16 vCPUs (AMD EPYC, Intel Xeon).", "a search for a fragment's poses among spectators with the learned potential PET-MAD (116 atoms): 1,625 s on 16 vCPUs (Intel Xeon).", "rev-vdW-DF2 search for a saddle and its ends in our DFT code, with the learned potential PET-MAD choosing the steps (116 atoms): 1,002 s on 16 vCPUs (AMD EPYC).", "r²SCAN+rVV10 single point on a slab in our DFT code, with a search for lower electronic states, 3 runs (111 to 116 atoms): 205 to 542 s each on 16 vCPUs (AMD EPYC, Intel Xeon).", "optB88-vdW single point on a slab in our DFT code, with a search for lower electronic states, 3 runs (111 to 116 atoms): 65 to 254 s each on 16 vCPUs (AMD EPYC, Intel Xeon).", "RPBE single point on a slab in our DFT code, with a search for lower electronic states, 3 runs (111 to 116 atoms): 58 to 77 s each on 16 vCPUs (AMD EPYC).", "rev-vdW-DF2 force constants of an adsorbate by finite differences in our DFT code (116 atoms): 1,632 s on 16 vCPUs (Intel Xeon)."]}